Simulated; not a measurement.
{"formula": "Rb3LaSc2Se6", "space_group": "C2/m", "property": "spin–orbit splittings at the band edges", "method": {"name": "r²SCAN with spin–orbit coupling", "program": "dft", "known_error": "In our tests on 11 semiconductors with no atom heavier than tellurium, r²SCAN's split-off energies were typically 5% under the measured ones (in Carrier and Wei, arXiv:cond-mat/0403409), while its gaps are usually too narrow, and its spin splittings have had only one test against measurement (Sakano et al., arXiv:1205.3005)."}, "notes": ["The bands, and so the gap, were made self-consistent with spin–orbit coupling, with no atom moved.", "The crystal has an inversion, which with time reversal keeps every level twofold, so no band's spins are split.", "Coordinates of k are in the reciprocal axes of the conventional cell.", "The remaining notes are on the crystal's structure and ground state.", "The gap in r²SCAN+rVV10 is typically 20 to 30% too narrow, by our tests."], "caution": "Some of these results are doubtful; see the notes after them.", "structure": {"cell": {"a": 7.185, "b": 12.447, "c": 8.229, "beta": 107.01}, "sites": [["Rb", "2a", 0, 0, 0], ["Rb", "4g", 0, 0.3392, 0], ["La", "2d", 0, 0.5, 0.5], ["Sc", "4h", 0, 0.1672, 0.5], ["Se", "4i", 0.2066, 0, 0.6912], ["Se", "8j", 0.2434, 0.3213, 0.6935]], "relaxed_in": "r²SCAN+rVV10", "starting_structure": "a calculated one from the Alexandria database"}, "values": {"r²SCAN_gap_without_the_coupling_eV": 2.05, "r²SCAN_gap_with_the_coupling_eV": 1.92, "valence_top_at": "Γ", "conduction_bottom_at": "zone-boundary point k = (0, 1, 0)", "valence_spin_splitting_meV": 0, "valence_spin_splitting_coefficient_α_eV_Å": 0, "conduction_spin_splitting_meV": 0, "conduction_spin_splitting_coefficient_α_eV_Å": 0}, "ground_state": {"method": "r²SCAN+rVV10", "program": "dft", "energy_above_hull_meV_per_atom": 23, "magnetic_order": "none"}, "notes_on_the_results": {"notes": ["Without the coupling, the valence edge at Γ has three levels within 314 meV. With it, the second pair of levels there lies 162 meV lower than the first, and the third 552 meV lower. The closest fit to one threefold level has a split-off energy of 382 meV. That doesn't count as a value, since levels so far apart may be unrelated, and fit by chance.", "Without the coupling, the conduction edge isn't a threefold level that lies clear of the other bands, so it gets no split-off energy."]}, "run_times": {"this_property": ["r²SCAN single point, 2 runs (12 atoms): 12 s (30 k-points) and 26 s (108 k-points) on 4 vCPUs (Intel Xeon).", "r²SCAN single point with band energies (12 atoms, 30 k-points, bands at 77 k-points): 17 s on 16 vCPUs (Intel Xeon).", "r²SCAN single point with band energies, 2 runs (12 atoms, 30 k-points): 28 s (bands at 36 k-points) and 32 s (bands at 44 k-points) on 4 vCPUs (Intel Xeon).", "r²SCAN+SOC single point with band energies (12 atoms, 30 k-points, with a search for the band edges over many further k-points): 43 s on 16 vCPUs (Intel Xeon).", "Together these used 23 vCPU-minutes."]}}